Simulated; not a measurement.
{"formula": "In2AlF9", "space_group": "P321", "property": "Pockels effect", "method": {"name": "r²SCAN perturbation theory for χ⁽²⁾, the Raman tensors, the Born charges and the vibrations at Γ, in a clamped cell at 0 K and at low optical frequency", "program": "The DFT code, with our own scripts for combining those by Veithen, Gonze and Ghosez's formula", "known_error": "In our tests on ten bulk crystals with gaps over 1.5 eV in r²SCAN, a main entry was typically 16% from the measured one and 0.6 to 1.3 times it, but three or four times off against films of AlN and GaN, and other entries were rougher."}, "notes": ["r is in Voigt's notation, with x along a and z along c. Symmetry gives the entries that aren't listed, and all change sign in the inverted crystal.", "Each largest value is over all polarisations of the light and directions of the field. The field's sense, which isn't given, is the one that makes r positive, and its parts' signs follow that.", "A field E changes the refractive index n by −n³rE/2.", "A direction in square brackets is a lattice vector's.", "The remaining notes are on the crystal's structure and ground state.", "The gap of a halide in r²SCAN is typically 25 to 35% too narrow, by our tests."], "values": {"largest_r_pm_per_V": 0.36, "largest_n3r_pm_per_V": 1.01, "largest_n3r_over_the_permittivity_along_the_field_pm_per_V": 0.18, "of_the_largest_r": {"light_polarised": "along [1 −1 −1]", "field": "along [110]", "electrons_part_pm_per_V": 0.06, "ions_part_pm_per_V": 0.31, "clamped_permittivity_along_the_field": 5.74, "vibrations_that_give_most": [{"frequency_cm-1": 68, "part_pm_per_V": 0.2, "kinetic_energy": "98% on F"}, {"frequency_cm-1": 49, "part_pm_per_V": 0.06, "kinetic_energy": "98% on F"}, {"frequency_cm-1": 186, "part_pm_per_V": 0.05, "kinetic_energy": "62% on F and 38% on In"}]}, "r_pm_per_V": {"r41": 0.27, "r11": 0.17}, "electrons_parts_pm_per_V": {"r41": 0.0, "r11": 0.09}, "ions_parts_pm_per_V": {"r41": 0.27, "r11": 0.08}, "refractive_indices_for_light_polarised": {"across c": 1.404, "along c": 1.408}}, "structure": {"cell": {"a": 5.542, "c": 6.933}, "sites": [["In", "2d", "1/3", "2/3", 0.3164], ["Al", "1a", 0, 0, 0], ["F", "3f", 0.5434, 0, 0.5], ["F", "6g", 0.1501, 0.3089, 0.1491]], "relaxed_in": "r²SCAN", "starting_structure": "a calculated one, made by putting other elements into a structure from the Materials Project or the Crystallography Open Database and relaxing it with the learned potential PET-OMat"}, "ground_state": {"method": "r²SCAN", "program": "dft", "energy_above_hull_meV_per_atom": 27, "magnetic_order": "none"}, "notes_on_the_results": {"notes": ["The electrons' response keeps r²SCAN's own gap, which is about 5.6 eV on its k-mesh, though a mesh can miss the band edges. The cell is clamped, as above its acoustic resonances, so the part that a piezoelectric strain adds is left out.", "An assumed error of 0.06 eV/Å² in the force constants could change the largest r by about 0.06 pm/V.", "The product n³r is largest for about the same light and field as r.", "The ratio of n³r to the clamped permittivity along the field is largest for about the same light and field as r."]}, "run_times": {"this_property": ["r²SCAN DFPT Raman tensors and χ⁽²⁾ with their ground state (12 atoms, 3×3×3 k-mesh, 48-point k-mesh for the density and further k-points of its own for the field's response): 26 s on 16 vCPUs (AMD EPYC).", "r²SCAN DFPT Γ-point phonons, permittivity and Born charges with their ground state (12 atoms, 4×4×4 k-mesh, further k-points of its own for the field's response): 24 s on 16 vCPUs (AMD EPYC).", "Together these used 13 vCPU-minutes."]}}